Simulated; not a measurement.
{"formula": "ZnO2", "space_group": "Pa-3", "property": "lattice thermal conductivity", "of": {"temperature_K": 300}, "method": {"name": "the phonons' Boltzmann equation with three-phonon, four-phonon and isotope scattering, and wave-like tunnelling between branches, on forces from r²SCAN", "program": "The DFT code, phono3py 4.13 and FourPhonon 1.3, with our own scripts for the force constants", "known_error": "In our test of r²SCAN near 300 K on 44 crystals that are bonded in three dimensions, it lay typically 13% above single crystals' measured values and 50% above polycrystals', and one in ten was off by a factor of 2."}, "notes": ["The conductivity is a mean over directions, for the perfect lattice as it is at 0 K, whether or not that survives to this temperature.", "The force constants were fitted to the forces in 62 randomly displaced supercells, with Born charges found by perturbation theory with r²SCAN.", "The strongest bonds set the cubic forces' share, which says little of a loosely held atom.", "The carriers' medians are weighted by the heat that each mode carries, and that of the free path needn't be the product of the other two. These medians follow whichever modes still carry the heat, so more scattering can raise them.", "Branches are counted from the lowest at each wavevector.", "The phonons' mesh has 729 wavevectors, and a listed mode's share of the heat is that of all its equivalent wavevectors together. The modes nearest Γ also stand for the longer waves that the mesh misses, so their shares, and those of the lowest frequencies, depend on the mesh.", "Tunnelling between branches is in the conductivity, and is left out of the shares of the heat and of the medians.", "The grains' walls are taken to scatter every phonon.", "Wavevectors q are in the reciprocal axes of the conventional cell.", "The remaining notes are on the crystal's structure and ground state.", "The gap in r²SCAN is typically 20 to 30% too narrow, by our tests."], "caution": "The crystal's structure or ground state is in some doubt; see the notes after the results.", "values": {"conductivity_W_per_m_K": 13, "isotopically_pure_conductivity_W_per_m_K": 13, "conductivity_in_100_nm_grains_W_per_m_K": 7.5, "frequency_below_which_heat_is_carried_in_100_nm_grains_cm-1": {"50%": 111, "90%": 262}, "percent_of_heat_by_the_lowest_three_branches_in_100_nm_grains": 59, "lattice_thermal_diffusivity_mm2_per_s": 3.9, "isochoric_heat_capacity_MJ_per_m3_K": 3.32, "heat_carriers": {"median_free_path_nm": 49, "median_speed_km_per_s": 3.4, "median_lifetime_ps": 17, "percent_of_heat_capacity_that_carries_half_the_heat": 0.6}, "frequency_below_which_heat_is_carried_cm-1": {"50%": 75, "90%": 213}, "percent_of_heat_by_frequency_cm-1": {"0 to 50": 27, "50 to 100": 38, "100 to 150": 14, "150 to 200": 8, "200 to 250": 7, "250 to 300": 2, "over 300": 4}, "percent_of_heat_by_branch": {"1": 24, "2": 30, "3": 21, "4": 1, "5": 1, "6": 1, "7 to 36": 21}, "modes_that_carry_the_most_heat": [{"branch": 1, "at": "q = (1/9, 0, 0)", "equivalent_wavevectors": 6, "frequency_cm-1": 27, "speed_km_per_s": 3.5, "lifetime_ps": 160, "percent_of_heat": 8.4}, {"branch": 2, "at": "q = (1/9, 0, 0)", "equivalent_wavevectors": 6, "frequency_cm-1": 27, "speed_km_per_s": 3.5, "lifetime_ps": 160, "percent_of_heat": 8.4}, {"branch": 2, "at": "q = (1/9, 1/9, 0)", "equivalent_wavevectors": 12, "frequency_cm-1": 39, "speed_km_per_s": 3.5, "lifetime_ps": 81, "percent_of_heat": 7.4}, {"branch": 3, "at": "q = (1/9, 1/9, 0)", "equivalent_wavevectors": 12, "frequency_cm-1": 72, "speed_km_per_s": 6.5, "lifetime_ps": 20, "percent_of_heat": 6.3}, {"branch": 3, "at": "q = (1/9, 1/9, 1/9)", "equivalent_wavevectors": 8, "frequency_cm-1": 89, "speed_km_per_s": 6.4, "lifetime_ps": 26, "percent_of_heat": 4.6}, {"branch": 3, "at": "q = (1/9, 0, 0)", "equivalent_wavevectors": 6, "frequency_cm-1": 52, "speed_km_per_s": 6.7, "lifetime_ps": 22, "percent_of_heat": 4.3}, {"branch": 2, "at": "q = (2/9, 1/9, 0)", "equivalent_wavevectors": 12, "frequency_cm-1": 60, "speed_km_per_s": 3.2, "lifetime_ps": 39, "percent_of_heat": 2.4}, {"branch": 2, "at": "q = (2/9, 0, 1/9)", "equivalent_wavevectors": 12, "frequency_cm-1": 60, "speed_km_per_s": 3.2, "lifetime_ps": 38, "percent_of_heat": 2.4}], "heat_capacity_weighted_anharmonic_linewidth_percent_of_frequency": 2.3, "cubic_forces_at_classical_thermal_displacements_percent_of_harmonic": 18, "four_phonon_percent_of_heat_carrying_phonons_scattering": 6, "tunnelling_percent_of_conductivity": 3}, "structure": {"cell": {"a": 4.873}, "sites": [["Zn", "4a", 0, 0, 0], ["O", "8c", 0.4122, 0.4122, 0.4122]], "relaxed_in": "r²SCAN", "starting_structure": "a calculated one from the Materials Project"}, "ground_state": {"method": "r²SCAN", "program": "dft", "energy_above_hull_meV_per_atom": 213, "magnetic_order": "none"}, "notes_on_the_results": {"notes": ["The conductivity would be 6% higher without four-phonon scattering, and 2% higher in the relaxation-time approximation.", "Our own correction for the longest sound waves, which phono3py's mesh samples poorly, gives 15% of the conductivity.", "Tunnelling isn't calculated again for the mean values without four-phonon scattering, with one isotope of each element and in grains, but is held at 0.45 W/(m K).", "By the fitted force constants, the lowest optical mode at Γ is 132 cm⁻¹, with 89% of its kinetic energy on Zn and 11% on O; and the lowest mode of the waves that double the cell, at X, is 102 cm⁻¹, moving the atoms mostly across the wavevector, with 81% of its kinetic energy on Zn and 19% on O.", "A separate calculation of its harmonic spectrum, by frozen waves, found no imaginary mode at its own wavevectors.", "The remaining notes are on the crystal's structure and ground state.", "Learned potentials relaxed some other structures of this formula and put them higher, and DFT didn't calculate them, so one may still be lower."]}, "run_times": {"this_property": ["Drawing of randomly displaced supercells: 1 s on 4 vCPUs (AMD EPYC).", "r²SCAN single point, 26 runs (60 atoms): from 6 s to 11 s (both of those: 2×2×2 k-mesh) on 16 vCPUs (AMD EPYC), summing to 3.7 min.", "r²SCAN single point, 40 runs: from 12 s (36 atoms, 2×2×2 k-mesh) to 27 s (48 atoms, 12 k-points) on 4 vCPUs (AMD EPYC), summing to 13 min.", "r²SCAN DFPT permittivity and Born charges with their ground state (12 atoms, 5×5×5 k-mesh, further k-points of its own for the field's response): 8 s on 4 vCPUs (AMD EPYC).", "phono3py and FourPhonon, phonon Boltzmann transport with three-phonon scattering and randomly sampled four-phonon processes, after a fit of force constants to given forces (12 atoms, 729 three-phonon q-points): 69 s on 16 vCPUs (AMD EPYC).", "Together these used 2.2 vCPU-hours."]}}